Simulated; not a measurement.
{"formula": "Nd5O4(TeO3)2Cl3", "space_group": "C2/m", "property": "infrared spectrum", "method": {"name": "r²SCAN, from the harmonic vibrations at Γ and the Born charges", "program": "our DFT code", "known_error": "In our tests of r²SCAN on 200 measured infrared and Raman lines of 41 crystals, half of the frequencies were within 1.6% and nine in ten within 7%, soft ones worst, but no intensity was compared with a measurement; none of those tests used our PAW files with 4f in the core."}, "notes": ["By symmetry, the optical modes are 16Ag + 11Bg, seen in Raman spectra alone; and 12Au + 18Bu, seen in infrared spectra alone.", "Only a few kinds of bond are examined in naming a mode's motion, so it may also stretch others.", "The lines are at their harmonic, transverse frequencies. Stability away from Γ wasn't calculated. Intensities are areas, averaged over directions and for a mole of the formula as it's written. A relative one has the largest as 100, and is null where symmetry forbids the line. Brackets give the direction of the field that is absorbed. Only the main shares of the kinetic energy are given.", "The values leave out spin–orbit coupling.", "The remaining notes are on the crystal's structure and ground state.", "Nd is calculated as trivalent, with its 4f electrons held in the core, so their moment and levels are left out. Its PAW file is pslibrary's, regenerated with an added f projector that was set by agreement with VASP.", "The gap in r²SCAN is usually too narrow, but the 4f levels that are left out, above all Pr's and Tb's, can really lie inside a wide gap, and make the real one narrower still.", "The ground state's values with spin–orbit coupling are our DFT code's without it, plus the changes that VASP finds in r²SCAN, since our DFT code can't add it with our PAW files that hold 4f electrons in the core."], "structure": {"cell": {"a": 12.762, "b": 5.668, "c": 10.196, "beta": 90.32}, "sites": [["Nd", "2a", 0, 0, 0], ["Nd", "4i", 0.2908, 0, 0.1052], ["Nd", "4i", 0.3985, 0, 0.7684], ["Te", "4i", 0.0854, 0, 0.6733], ["Cl", "2d", 0, 0.5, 0.5], ["Cl", "4i", 0.1624, 0, 0.3491], ["O", "4i", 0.2246, 0, 0.7192], ["O", "8j", 0.052, 0.2415, 0.7957], ["O", "8j", 0.1456, 0.2534, 0.058]], "relaxed_in": "r²SCAN", "starting_structure": "a calculated one from the Materials Project"}, "values": {"infrared_active_lines": 30, "strongest_line_cm-1": 310, "its_intensity_km_per_mol": 2484, "total_intensity_km_per_mol": 13061, "highest_polar_longitudinal_frequency_cm-1": 880, "lines": [{"frequency_cm-1": 38, "symmetry": "Au (∥ b)", "relative_intensity": 9, "raman_active": false, "kinetic_energy": "O 37%, Nd 33%, Cl 21%"}, {"frequency_cm-1": 42, "symmetry": "Bg", "relative_intensity": null, "raman_active": true, "kinetic_energy": "Te 33%, O 32%, Cl 26%"}, {"frequency_cm-1": 68, "symmetry": "Ag", "relative_intensity": null, "raman_active": true, "kinetic_energy": "Nd 41%, Te 34%"}, {"frequency_cm-1": 73, "symmetry": "Bu (⊥ b)", "relative_intensity": 3, "raman_active": false, "kinetic_energy": "Cl 91%"}, {"frequency_cm-1": 91, "symmetry": "Bg", "relative_intensity": null, "raman_active": true, "kinetic_energy": "Nd 47%, Cl 21%, O 20%"}, {"frequency_cm-1": 97, "symmetry": "Bu (⊥ b)", "relative_intensity": 0, "raman_active": false, "kinetic_energy": "Nd 60%, Te 16%"}, {"frequency_cm-1": 101, "symmetry": "Bu (⊥ b)", "relative_intensity": 5, "raman_active": false, "kinetic_energy": "Nd 60%, Cl 21%"}, {"frequency_cm-1": 104, "symmetry": "Au (∥ b)", "relative_intensity": 4, "raman_active": false, "kinetic_energy": "Cl 91%"}, {"frequency_cm-1": 105, "symmetry": "Ag", "relative_intensity": null, "raman_active": true, "kinetic_energy": "Nd 37%, O 34%, Te 22%"}, {"frequency_cm-1": 106, "symmetry": "Au (∥ b)", "relative_intensity": 2, "raman_active": false, "kinetic_energy": "Nd 48%, Cl 29%, O 15%"}, {"frequency_cm-1": 115, "symmetry": "Ag", "relative_intensity": null, "raman_active": true, "kinetic_energy": "Nd 55%, Cl 35%"}, {"frequency_cm-1": 124, "symmetry": "Ag", "relative_intensity": null, "raman_active": true, "kinetic_energy": "Te 33%, Nd 31%, Cl 26%"}, {"frequency_cm-1": 124, "symmetry": "Au (∥ b)", "relative_intensity": 0, "raman_active": false, "kinetic_energy": "Nd 51%, Te 37%"}, {"frequency_cm-1": 127, "symmetry": "Bu (⊥ b)", "relative_intensity": 2, "raman_active": false, "kinetic_energy": "Nd 86%"}, {"frequency_cm-1": 131, "symmetry": "Bu (⊥ b)", "relative_intensity": 4, "raman_active": false, "kinetic_energy": "Cl 63%, Nd 18%, Te 17%"}, {"frequency_cm-1": 131, "symmetry": "Ag", "relative_intensity": null, "raman_active": true, "kinetic_energy": "Nd 74%"}, {"frequency_cm-1": 139, "symmetry": "Bg", "relative_intensity": null, "raman_active": true, "kinetic_energy": "Nd 43%, Te 36%, O 17%"}, {"frequency_cm-1": 141, "symmetry": "Bu (⊥ b)", "relative_intensity": 3, "raman_active": false, "kinetic_energy": "Nd 44%, O 43%"}, {"frequency_cm-1": 153, "symmetry": "Au (∥ b)", "relative_intensity": 1, "raman_active": false, "kinetic_energy": "Nd 52%, O 29%, Cl 17%"}, {"frequency_cm-1": 153, "symmetry": "Bg", "relative_intensity": null, "raman_active": true, "kinetic_energy": "Nd 51%, Cl 33%, O 15%"}, {"frequency_cm-1": 158, "symmetry": "Bu (⊥ b)", "relative_intensity": 17, "raman_active": false, "kinetic_energy": "Cl 71%, Nd 16%"}, {"frequency_cm-1": 164, "symmetry": "Au (∥ b)", "relative_intensity": 0, "raman_active": false, "kinetic_energy": "Nd 42%, Cl 27%, O 27%"}, {"frequency_cm-1": 165, "symmetry": "Ag", "relative_intensity": null, "raman_active": true, "kinetic_energy": "Cl 65%, Nd 32%"}, {"frequency_cm-1": 177, "symmetry": "Bu (⊥ b)", "relative_intensity": 2, "raman_active": false, "kinetic_energy": "Cl 88%"}, {"frequency_cm-1": 178, "symmetry": "Bg", "relative_intensity": null, "raman_active": true, "kinetic_energy": "O 45%, Nd 39%"}, {"frequency_cm-1": 180, "symmetry": "Ag", "relative_intensity": null, "raman_active": true, "kinetic_energy": "O 56%, Te 25%", "motion": "turns TeO₃ groups"}, {"frequency_cm-1": 195, "symmetry": "Bu (⊥ b)", "relative_intensity": 2, "raman_active": false, "kinetic_energy": "Nd 66%, Te 22%"}, {"frequency_cm-1": 201, "symmetry": "Ag", "relative_intensity": null, "raman_active": true, "kinetic_energy": "Nd 56%, Cl 26%, Te 16%"}, {"frequency_cm-1": 201, "symmetry": "Bu (⊥ b)", "relative_intensity": 4, "raman_active": false, "kinetic_energy": "Te 33%, Nd 31%, Cl 19%"}, {"frequency_cm-1": 213, "symmetry": "Ag", "relative_intensity": null, "raman_active": true, "kinetic_energy": "Nd 60%, Te 22%"}, {"frequency_cm-1": 219, "symmetry": "Bu (⊥ b)", "relative_intensity": 13, "raman_active": false, "kinetic_energy": "Nd 70%"}, {"frequency_cm-1": 234, "symmetry": "Au (∥ b)", "relative_intensity": 11, "raman_active": false, "kinetic_energy": "O 90%", "motion": "turns TeO₃ groups"}, {"frequency_cm-1": 248, "symmetry": "Bg", "relative_intensity": null, "raman_active": true, "kinetic_energy": "O 94%", "motion": "turns TeO₃ groups"}, {"frequency_cm-1": 291, "symmetry": "Au (∥ b)", "relative_intensity": 8, "raman_active": false, "kinetic_energy": "O 97%", "motion": "stretches Nd–O"}, {"frequency_cm-1": 310, "symmetry": "Bu (⊥ b)", "relative_intensity": 100, "raman_active": false, "kinetic_energy": "O 89%", "motion": "stretches Nd–O"}, {"frequency_cm-1": 314, "symmetry": "Au (∥ b)", "relative_intensity": 62, "raman_active": false, "kinetic_energy": "O 95%", "motion": "stretches Nd–O"}, {"frequency_cm-1": 323, "symmetry": "Bg", "relative_intensity": null, "raman_active": true, "kinetic_energy": "O 94%", "motion": "stretches Nd–O"}, {"frequency_cm-1": 339, "symmetry": "Au (∥ b)", "relative_intensity": 26, "raman_active": false, "kinetic_energy": "O 93%", "motion": "stretches Nd–O"}, {"frequency_cm-1": 345, "symmetry": "Bg", "relative_intensity": null, "raman_active": true, "kinetic_energy": "O 94%", "motion": "stretches Nd–O"}, {"frequency_cm-1": 360, "symmetry": "Ag", "relative_intensity": null, "raman_active": true, "kinetic_energy": "O 94%", "motion": "bends TeO₃ groups"}, {"frequency_cm-1": 372, "symmetry": "Ag", "relative_intensity": null, "raman_active": true, "kinetic_energy": "O 92%", "motion": "stretches Nd–O"}, {"frequency_cm-1": 377, "symmetry": "Bu (⊥ b)", "relative_intensity": 9, "raman_active": false, "kinetic_energy": "O 94%", "motion": "bends TeO₃ groups"}, {"frequency_cm-1": 384, "symmetry": "Bg", "relative_intensity": null, "raman_active": true, "kinetic_energy": "O 99%", "motion": "stretches Nd–O"}, {"frequency_cm-1": 390, "symmetry": "Au (∥ b)", "relative_intensity": 0, "raman_active": false, "kinetic_energy": "O 97%", "motion": "stretches Nd–O"}, {"frequency_cm-1": 420, "symmetry": "Bu (⊥ b)", "relative_intensity": 26, "raman_active": false, "kinetic_energy": "O 89%", "motion": "bends TeO₃ groups"}, {"frequency_cm-1": 421, "symmetry": "Bg", "relative_intensity": null, "raman_active": true, "kinetic_energy": "O 99%", "motion": "stretches Nd–O"}, {"frequency_cm-1": 447, "symmetry": "Ag", "relative_intensity": null, "raman_active": true, "kinetic_energy": "O 96%", "motion": "bends TeO₃ groups"}, {"frequency_cm-1": 490, "symmetry": "Bu (⊥ b)", "relative_intensity": 46, "raman_active": false, "kinetic_energy": "O 93%", "motion": "stretches Nd–O"}, {"frequency_cm-1": 526, "symmetry": "Ag", "relative_intensity": null, "raman_active": true, "kinetic_energy": "O 98%", "motion": "stretches Nd–O"}, {"frequency_cm-1": 538, "symmetry": "Ag", "relative_intensity": null, "raman_active": true, "kinetic_energy": "O 99%", "motion": "stretches Nd–O"}, {"frequency_cm-1": 542, "symmetry": "Bu (⊥ b)", "relative_intensity": 7, "raman_active": false, "kinetic_energy": "O 98%", "motion": "stretches Nd–O"}, {"frequency_cm-1": 623, "symmetry": "Au (∥ b)", "relative_intensity": 54, "raman_active": false, "kinetic_energy": "O 90%", "motion": "stretches Te–O antisymmetrically"}, {"frequency_cm-1": 625, "symmetry": "Bg", "relative_intensity": null, "raman_active": true, "kinetic_energy": "O 90%", "motion": "stretches Te–O antisymmetrically"}, {"frequency_cm-1": 681, "symmetry": "Bu (⊥ b)", "relative_intensity": 45, "raman_active": false, "kinetic_energy": "O 92%", "motion": "stretches Te–O"}, {"frequency_cm-1": 693, "symmetry": "Ag", "relative_intensity": null, "raman_active": true, "kinetic_energy": "O 91%", "motion": "stretches Te–O"}, {"frequency_cm-1": 839, "symmetry": "Bu (⊥ b)", "relative_intensity": 60, "raman_active": false, "kinetic_energy": "O 94%", "motion": "stretches Te–O"}, {"frequency_cm-1": 843, "symmetry": "Ag", "relative_intensity": null, "raman_active": true, "kinetic_energy": "O 94%", "motion": "stretches Te–O"}]}, "ground_state": {"method": "r²SCAN", "program": "our DFT code", "energy_above_hull_meV_per_atom": 0, "magnetic_order_without_4f_moments": "none"}, "notes_on_the_results": {"notes": ["The Born charges, as means over directions and each element's atoms, are 3.94 for Nd, 3.49 for Te, −1.45 for Cl and −2.23 for O. A line's dipole needn't follow from the mean Born charges, since their principal values run from 3.09 to 4.79 for Nd, from −2.17 to −0.89 for Cl and from −3.98 to −0.97 for O."]}, "run_times": {"this_property": ["Our DFT code, r²SCAN DFPT Γ-point phonons, permittivity and Born charges with their ground state (20 atoms, 30 k-points, 288-point k-mesh for the field's response in a reduced basis): 20 min on 16 vCPUs (AMD EPYC)."]}}